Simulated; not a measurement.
{"material": "amorphous Hf₀.₈Dy₀.₂O₁.₉ on 4H-SiC", "family": "amorphous insulators on GaN and silicon carbide", "design": {"channel": "4H-SiC", "host": "Hf", "guest": "Dy", "share": 0.2, "nitrogen": 0}, "what": "one periodic stack of amorphous Hf₀.₈Dy₀.₂O₁.₉ and 4H-SiC(0001), with two interfaces", "formula": "Dy6Hf24C120H24O69Si120", "method": "Quenched from the melt with the learned potential PET-MAD, and partly relaxed in r²SCAN (our DFT code) with the channel's inner planes held. The barriers use this stack's line-up, HSE06 edges for the channel, and dielectric-dependent PBE0 edges for the vibrating glass. The channel is two mirrored halves, whose backs are capped with hydrogen and face each other across a gap.", "check_against_measurements": {"summary": "Barriers for holes were compared with 18 photoemission values from three groups, mostly of simple oxides on GaN. A change of insulator within one group's values was 0.63 eV off, against 1.03 eV for predicting no change, but among the metal oxides alone it was hardly better than predicting no change. Barriers for electrons failed the same check (1.6 eV off, no better than no change), and oxynitrides, the interface's own dipole and the other properties are unchecked.", "properties": {"barrier for holes": {"bar": "missed, with an error in a change of 0.63 eV, where 0.5 was allowed and predicting no change gives 1.03", "least_change_taken_as_resolved": "0.65 eV"}}, "failed": {"barrier for electrons": "an error in a change of 1.63 eV, against a bar of 0.50 and 1.60 for predicting no change"}}, "known_limit": "Against 12 measured cases on GaN and SiC, ten of this method's conduction edges were within about 0.8 eV, as often high as low. MgO's was about 3 eV too low, and that of an oxide of Al and Ti 1.5 eV too high. So a change in the barrier for electrons between insulators was no better than predicting none. Where our DFT code holds a lanthanide's 4f shell in the core, it uses pslibrary's PAW files with an added f projector. That projector was set by agreement with VASP, so a repeat in VASP isn't wholly independent.", "caveats": ["The learned potential treated Dy as Y. DFT has Dy with its 4f shell in the core, so the edges leave out any 4f levels.", "By our own rule, a cell is partly crystallised if its cations' strongest Bragg peak is over half a perfect crystal's. Glassy ones have 0.15 to 0.4 of it, and some lie between.", "The hybrid's gaps of these glasses can miss those of real films by about 2 eV either way. Silica's is 9.9 eV against a measured 8.9 (Afanas'ev and Stesmans, 2000), and MgO's barriers on GaN are 2.3 eV for holes and 0.1 for electrons, against a measured 1.2 and 2.8 (Supardan and colleagues, 2019)."], "against_photoemission": "This very pair wasn't compared. In the check's HfO₂ on 4H-SiC, the insulator's conduction edge over the channel's valence edge is 0.23 eV above one group's measured value, and the barrier for holes is 0.57 eV above one group's measured value. This design may miss by another amount.", "quench_ps": 13.8, "partly_crystallised": false, "strongest_bragg_peak_of_the_cations": 0.214, "barriers_ev": {"electrons": 0.191, "holes": 2.875}, "r2scan_gap_at_one_k_point_ev": 2.478, "largest_force_left_ev_angstrom": 0.137, "structure_from_learned_potential": {"lattice_angstrom": [[9.228, 5.328, 0.0], [-9.228, 5.328, 0.0], [0.0, 0.0, 43.459]], "sites_fractional": [["Si", 0.9989, 0.502, 0.6298], ["Si", 0.1695, 0.8321, 0.63], ["Si", 0.003, 0.0074, 0.6305], ["Si", 0.1692, 0.3399, 0.6296], ["Si", 0.3351, 0.6709, 0.6298], ["Si", 0.3327, 0.1679, 0.6322], ["Si", 0.5042, 0.5053, 0.6312], ["Si", 0.666, 0.8379, 0.6321], ["Si", 0.5007, 0.0053, 0.6325], ["Si", 0.667, 0.339, 0.6323], ["Si", 0.8374, 0.6741, 0.63], ["Si", 0.8301, 0.1694, 0.6305], ["C", 0.1674, 0.6663, 0.6152], ["C", 0.3347, 0.0022, 0.6166], ["C", 0.1687, 0.1719, 0.616], ["C", 0.3373, 0.5048, 0.6163], ["C", 0.5011, 0.8385, 0.6167], ["C", 0.4999, 0.3361, 0.6173], ["C", 0.669, 0.6727, 0.6163], ["C", 0.8331, 0.003, 0.6169], ["C", 0.6661, 0.1716, 0.617], ["C", 0.8333, 0.5039, 0.6161], ["C", 0.0041, 0.8398, 0.6165], ["C", 0.9985, 0.3345, 0.6159], ["Si", 0.1669, 0.6666, 0.5723], ["Si", 0.3339, 0.0005, 0.5732], ["Si", 0.1672, 0.1674, 0.5728], ["Si", 0.3343, 0.5007, 0.5727], ["Si", 0.5002, 0.8345, 0.5731], ["Si", 0.4999, 0.3336, 0.5734], ["Si", 0.6668, 0.6678, 0.5729], ["Si", 0.8331, 0.0002, 0.573], ["Si", 0.6662, 0.1676, 0.5732], ["Si", 0.8328, 0.5003, 0.5728], ["Si", 0.0008, 0.8347, 0.5728], ["Si", 0.9993, 0.3331, 0.5726], ["C", 0.1667, 0.5, 0.5583], ["C", 0.3333, 0.8333, 0.5583], ["C", 0.1667, 1.0, 0.5583], ["C", 0.3333, 0.3333, 0.5583], ["C", 0.5, 0.6667, 0.5583], ["C", 0.5, 0.1667, 0.5583], ["C", 0.6667, 0.5, 0.5583], ["C", 0.8333, 0.8333, 0.5583], ["C", 0.6667, 1.0, 0.5583], ["C", 0.8333, 0.3333, 0.5583], ["C", 0.0, 0.6667, 0.5583], ["C", 0.0, 0.1667, 0.5583], ["Si", 0.1667, 0.5, 0.5147], ["Si", 0.3333, 0.8333, 0.5147], ["Si", 0.1667, 1.0, 0.5147], ["Si", 0.3333, 0.3333, 0.5147], ["Si", 0.5, 0.6667, 0.5147], ["Si", 0.5, 0.1667, 0.5147], ["Si", 0.6667, 0.5, 0.5147], ["Si", 0.8333, 0.8333, 0.5147], ["Si", 0.6667, 1.0, 0.5147], ["Si", 0.8333, 0.3333, 0.5147], ["Si", 0.0, 0.6667, 0.5147], ["Si", 0.0, 0.1667, 0.5147], ["C", 0.1667, 0.6667, 0.5002], ["C", 0.3333, 0.0, 0.5002], ["C", 0.1667, 0.1667, 0.5002], ["C", 0.3333, 0.5, 0.5002], ["C", 0.5, 0.8333, 0.5002], ["C", 0.5, 0.3333, 0.5002], ["C", 0.6667, 0.6667, 0.5002], ["C", 0.8333, 0.0, 0.5002], ["C", 0.6667, 0.1667, 0.5002], ["C", 0.8333, 0.5, 0.5002], ["C", 0.0, 0.8333, 0.5002], ["C", 0.0, 0.3333, 0.5002], ["Si", 0.1667, 0.6667, 0.4568], ["Si", 0.3333, 0.0, 0.4568], ["Si", 0.1667, 0.1667, 0.4568], ["Si", 0.3333, 0.5, 0.4568], ["Si", 0.5, 0.8333, 0.4568], ["Si", 0.5, 0.3333, 0.4568], ["Si", 0.6667, 0.6667, 0.4568], ["Si", 0.8333, 0.0, 0.4568], ["Si", 0.6667, 0.1667, 0.4568], ["Si", 0.8333, 0.5, 0.4568], ["Si", 0.0, 0.8333, 0.4568], ["Si", 0.0, 0.3333, 0.4568], ["C", 1.0, 0.5, 0.4424], ["C", 0.1667, 0.8333, 0.4424], ["C", 0.0, 0.0, 0.4424], ["C", 0.1667, 0.3333, 0.4424], ["C", 0.3333, 0.6667, 0.4424], ["C", 0.3333, 0.1667, 0.4424], ["C", 0.5, 0.5, 0.4424], ["C", 0.6667, 0.8333, 0.4424], ["C", 0.5, 1.0, 0.4424], ["C", 0.6667, 0.3333, 0.4424], ["C", 0.8333, 0.6667, 0.4424], ["C", 0.8333, 0.1667, 0.4424], ["Si", 1.0, 0.5, 0.3988], ["Si", 0.1667, 0.8333, 0.3988], ["Si", 0.0, 0.0, 0.3988], ["Si", 0.1667, 0.3333, 0.3988], ["Si", 0.3333, 0.6667, 0.3988], ["Si", 0.3333, 0.1667, 0.3988], ["Si", 0.5, 0.5, 0.3988], ["Si", 0.6667, 0.8333, 0.3988], ["Si", 0.5, 1.0, 0.3988], ["Si", 0.6667, 0.3333, 0.3988], ["Si", 0.8333, 0.6667, 0.3988], ["Si", 0.8333, 0.1667, 0.3988], ["C", 0.1667, 0.6667, 0.3843], ["C", 0.3333, 0.0, 0.3843], ["C", 0.1667, 0.1667, 0.3843], ["C", 0.3333, 0.5, 0.3843], ["C", 0.5, 0.8333, 0.3843], ["C", 0.5, 0.3333, 0.3843], ["C", 0.6667, 0.6667, 0.3843], ["C", 0.8333, 0.0, 0.3843], ["C", 0.6667, 0.1667, 0.3843], ["C", 0.8333, 0.5, 0.3843], ["C", 0.0, 0.8333, 0.3843], ["C", 0.0, 0.3333, 0.3843], ["H", 0.1667, 0.6667, 0.3597], ["H", 0.3333, 0.0, 0.3597], ["H", 0.1667, 0.1667, 0.3597], ["H", 0.3333, 0.5, 0.3597], ["H", 0.5, 0.8333, 0.3597], ["H", 0.5, 0.3333, 0.3597], ["H", 0.6667, 0.6667, 0.3597], ["H", 0.8333, 0.0, 0.3597], ["H", 0.6667, 0.1667, 0.3597], ["H", 0.8333, 0.5, 0.3597], ["H", 0.0, 0.8333, 0.3597], ["H", 0.0, 0.3333, 0.3597], ["Si", 0.0003, 0.5018, 0.0004], ["Si", 0.1607, 0.8379, 0.0009], ["Si", 0.9962, 0.9988, 0.0008], ["Si", 0.1665, 0.3325, 0.9998], ["Si", 0.3316, 0.6624, 0.9995], ["Si", 0.3311, 0.1651, 0.0015], ["Si", 0.4999, 0.4977, 0.9996], ["Si", 0.6656, 0.8325, 0.9996], ["Si", 0.4937, 0.9924, 0.0], ["Si", 0.6631, 0.3279, 0.9994], ["Si", 0.8295, 0.6634, 0.9999], ["Si", 0.8424, 0.1731, 0.0003], ["C", 0.1661, 0.6701, 0.0139], ["C", 0.3318, 0.9994, 0.0151], ["C", 0.165, 0.1657, 0.0149], ["C", 0.3336, 0.4975, 0.0141], ["C", 0.498, 0.8299, 0.0144], ["C", 0.4993, 0.3317, 0.0144], ["C", 0.6641, 0.665, 0.0146], ["C", 0.8315, 0.0012, 0.0143], ["C", 0.6662, 0.1625, 0.0131], ["C", 0.8301, 0.496, 0.0138], ["C", 0.994, 0.8313, 0.0153], ["C", 0.0036, 0.3374, 0.0154], ["Si", 0.1667, 0.6674, 0.0576], ["Si", 0.3331, 0.9997, 0.0583], ["Si", 0.1664, 0.1667, 0.0581], ["Si", 0.3336, 0.4997, 0.0576], ["Si", 0.4997, 0.8326, 0.0577], ["Si", 0.5002, 0.3335, 0.058], ["Si", 0.6659, 0.6664, 0.0578], ["Si", 0.8328, 0.0001, 0.0578], ["Si", 0.6667, 0.1658, 0.0574], ["Si", 0.8326, 0.4991, 0.0576], ["Si", 0.9988, 0.8328, 0.0582], ["Si", 0.0008, 0.3341, 0.0583], ["C", 0.1667, 0.5, 0.0723], ["C", 0.3333, 0.8333, 0.0723], ["C", 0.1667, 1.0, 0.0723], ["C", 0.3333, 0.3333, 0.0723], ["C", 0.5, 0.6667, 0.0723], ["C", 0.5, 0.1667, 0.0723], ["C", 0.6667, 0.5, 0.0723], ["C", 0.8333, 0.8333, 0.0723], ["C", 0.6667, 1.0, 0.0723], ["C", 0.8333, 0.3333, 0.0723], ["C", 0.0, 0.6667, 0.0723], ["C", 0.0, 0.1667, 0.0723], ["Si", 0.1667, 0.5, 0.1159], ["Si", 0.3333, 0.8333, 0.1159], ["Si", 0.1667, 1.0, 0.1159], ["Si", 0.3333, 0.3333, 0.1159], ["Si", 0.5, 0.6667, 0.1159], ["Si", 0.5, 0.1667, 0.1159], ["Si", 0.6667, 0.5, 0.1159], ["Si", 0.8333, 0.8333, 0.1159], ["Si", 0.6667, 1.0, 0.1159], ["Si", 0.8333, 0.3333, 0.1159], ["Si", 0.0, 0.6667, 0.1159], ["Si", 0.0, 0.1667, 0.1159], ["C", 0.1667, 0.6667, 0.1304], ["C", 0.3333, 0.0, 0.1304], ["C", 0.1667, 0.1667, 0.1304], ["C", 0.3333, 0.5, 0.1304], ["C", 0.5, 0.8333, 0.1304], ["C", 0.5, 0.3333, 0.1304], ["C", 0.6667, 0.6667, 0.1304], ["C", 0.8333, 0.0, 0.1304], ["C", 0.6667, 0.1667, 0.1304], ["C", 0.8333, 0.5, 0.1304], ["C", 0.0, 0.8333, 0.1304], ["C", 0.0, 0.3333, 0.1304], ["Si", 0.1667, 0.6667, 0.1738], ["Si", 0.3333, 0.0, 0.1738], ["Si", 0.1667, 0.1667, 0.1738], ["Si", 0.3333, 0.5, 0.1738], ["Si", 0.5, 0.8333, 0.1738], ["Si", 0.5, 0.3333, 0.1738], ["Si", 0.6667, 0.6667, 0.1738], ["Si", 0.8333, 0.0, 0.1738], ["Si", 0.6667, 0.1667, 0.1738], ["Si", 0.8333, 0.5, 0.1738], ["Si", 0.0, 0.8333, 0.1738], ["Si", 0.0, 0.3333, 0.1738], ["C", 1.0, 0.5, 0.1882], ["C", 0.1667, 0.8333, 0.1882], ["C", 0.0, 0.0, 0.1882], ["C", 0.1667, 0.3333, 0.1882], ["C", 0.3333, 0.6667, 0.1882], ["C", 0.3333, 0.1667, 0.1882], ["C", 0.5, 0.5, 0.1882], ["C", 0.6667, 0.8333, 0.1882], ["C", 0.5, 1.0, 0.1882], ["C", 0.6667, 0.3333, 0.1882], ["C", 0.8333, 0.6667, 0.1882], ["C", 0.8333, 0.1667, 0.1882], ["Si", 1.0, 0.5, 0.2317], ["Si", 0.1667, 0.8333, 0.2317], ["Si", 0.0, 0.0, 0.2317], ["Si", 0.1667, 0.3333, 0.2317], ["Si", 0.3333, 0.6667, 0.2317], ["Si", 0.3333, 0.1667, 0.2317], ["Si", 0.5, 0.5, 0.2317], ["Si", 0.6667, 0.8333, 0.2317], ["Si", 0.5, 1.0, 0.2317], ["Si", 0.6667, 0.3333, 0.2317], ["Si", 0.8333, 0.6667, 0.2317], ["Si", 0.8333, 0.1667, 0.2317], ["C", 0.1667, 0.6667, 0.2463], ["C", 0.3333, 0.0, 0.2463], ["C", 0.1667, 0.1667, 0.2463], ["C", 0.3333, 0.5, 0.2463], ["C", 0.5, 0.8333, 0.2463], ["C", 0.5, 0.3333, 0.2463], ["C", 0.6667, 0.6667, 0.2463], ["C", 0.8333, 0.0, 0.2463], ["C", 0.6667, 0.1667, 0.2463], ["C", 0.8333, 0.5, 0.2463], ["C", 0.0, 0.8333, 0.2463], ["C", 0.0, 0.3333, 0.2463], ["H", 0.1667, 0.6667, 0.2709], ["H", 0.3333, 0.0, 0.2709], ["H", 0.1667, 0.1667, 0.2709], ["H", 0.3333, 0.5, 0.2709], ["H", 0.5, 0.8333, 0.2709], ["H", 0.5, 0.3333, 0.2709], ["H", 0.6667, 0.6667, 0.2709], ["H", 0.8333, 0.0, 0.2709], ["H", 0.6667, 0.1667, 0.2709], ["H", 0.8333, 0.5, 0.2709], ["H", 0.0, 0.8333, 0.2709], ["H", 0.0, 0.3333, 0.2709], ["O", 0.5228, 0.5235, 0.669], ["Hf", 0.0069, 0.1945, 0.6926], ["O", 0.4724, 0.8313, 0.7922], ["O", 0.8608, 0.3178, 0.9064], ["O", 0.6457, 0.4853, 0.9102], ["O", 0.3825, 0.8226, 0.8897], ["O", 0.4225, 0.689, 0.8417], ["Hf", 0.1501, 0.0326, 0.9337], ["O", 0.7187, 0.0359, 0.8935], ["Hf", 0.1814, 0.9578, 0.8107], ["O", 0.1346, 0.1786, 0.7263], ["O", 0.0025, 0.5038, 0.6673], ["O", 0.5787, 0.059, 0.8467], ["O", 0.8678, 0.2005, 0.9625], ["Dy", 0.6739, 0.1251, 0.9356], ["Hf", 0.1594, 0.5978, 0.6972], ["O", 0.6011, 0.5581, 0.8142], ["Hf", 0.6743, 0.6743, 0.9347], ["O", 0.8494, 0.5329, 0.7284], ["O", 0.3747, 0.3909, 0.7712], ["Hf", 0.9027, 0.8719, 0.8678], ["O", 0.2986, 0.2243, 0.9088], ["O", 0.0061, 0.5039, 0.9625], ["Dy", 0.1668, 0.9751, 0.696], ["Hf", 0.6064, 0.7531, 0.8057], ["O", 0.8427, 0.0647, 0.7236], ["Hf", 0.0435, 0.382, 0.9338], ["Hf", 0.4933, 0.3133, 0.9315], ["O", 0.2199, 0.934, 0.9034], ["O", 0.1697, 0.5014, 0.7829], ["O", 0.9768, 0.2173, 0.8552], ["Dy", 0.8723, 0.5545, 0.8977], ["O", 0.8559, 0.7617, 0.9071], ["O", 0.1462, 0.7397, 0.7245], ["O", 0.1152, 0.5921, 0.9069], ["O", 0.0748, 0.0111, 0.8427], ["O", 0.8986, 0.5538, 0.7865], ["Hf", 0.5724, 0.8512, 0.8742], ["O", 0.6084, 0.3194, 0.8051], ["O", 0.1691, 0.8147, 0.6673], ["O", 0.7534, 0.8919, 0.7794], ["O", 0.1591, 0.3324, 0.9623], ["O", 0.5141, 0.0161, 0.6701], ["Hf", 0.9393, 0.0056, 0.7565], ["O", 0.3282, 0.1646, 0.9633], ["O", 0.1565, 0.8628, 0.9633], ["O", 0.5315, 0.8486, 0.7233], ["O", 0.6674, 0.8253, 0.9621], ["O", 0.6541, 0.8415, 0.6699], ["O", 0.7251, 0.8507, 0.8442], ["Hf", 0.2104, 0.3786, 0.7488], ["Hf", 0.2553, 0.5846, 0.8764], ["O", 0.6572, 0.1596, 0.7442], ["O", 0.1876, 0.3936, 0.8954], ["Dy", 0.8588, 0.3608, 0.7542], ["O", 0.173, 0.7887, 0.7841], ["O", 0.8409, 0.6805, 0.6677], ["Hf", 0.5092, 0.6777, 0.6999], ["O", 0.3476, 0.1706, 0.8495], ["Hf", 0.7105, 0.53, 0.6954], ["Hf", 0.0538, 0.3321, 0.8152], ["O", 0.0002, 0.0033, 0.9637], ["O", 0.8356, 0.2615, 0.809], ["O", 0.0251, 0.0467, 0.8984], ["O", 0.6428, 0.3042, 0.9614], ["O", 0.1626, 0.3479, 0.6672], ["O", 0.0025, 0.8863, 0.7851], ["O", 0.0441, 0.2089, 0.7793], ["Hf", 0.6472, 0.0328, 0.7046], ["O", 0.8245, 0.1622, 0.6691], ["O", 0.4792, 0.9768, 0.9622], ["O", 0.3245, 0.6545, 0.9624], ["O", 0.6263, 0.617, 0.7236], ["O", 0.5478, 0.6992, 0.9017], ["O", 0.0316, 0.3803, 0.7224], ["Hf", 0.9959, 0.7236, 0.7537], ["O", 0.1295, 0.5388, 0.8403], ["O", 0.5269, 0.1663, 0.9052], ["O", 0.5101, 0.49, 0.961], ["Dy", 0.5671, 0.0957, 0.7925], ["O", 0.3517, 0.1145, 0.7895], ["O", 0.9744, 0.8716, 0.7284], ["Hf", 0.2685, 0.7013, 0.8074], ["Hf", 0.3849, 0.0275, 0.8729], ["O", 0.3088, 0.5525, 0.7213], ["O", 0.8923, 0.6888, 0.8514], ["Hf", 0.1774, 0.2096, 0.8708], ["O", 0.6696, 0.3553, 0.6699], ["O", 0.7848, 0.4042, 0.8578], ["O", 0.0116, 0.0262, 0.669], ["O", 0.8189, 0.6564, 0.9629], ["O", 0.2776, 0.8719, 0.8372], ["O", 0.3347, 0.6687, 0.6682], ["Dy", 0.2781, 0.792, 0.9359], ["Hf", 0.7877, 0.2146, 0.8625], ["O", 0.3191, 0.1526, 0.6691], ["Hf", 0.4186, 0.322, 0.8085], ["Hf", 0.7709, 0.5149, 0.8216], ["O", 0.2481, 0.3402, 0.8315]]}, "structure_after_r2scan": {"lattice_angstrom": [[9.228, 5.328, 0.0], [-9.228, 5.328, 0.0], [0.0, 0.0, 43.459]], "sites_fractional": [["Si", 0.9974, 0.5011, 0.6296], ["Si", 0.1678, 0.8332, 0.6302], ["Si", 0.002, 0.0039, 0.6298], ["Si", 0.1658, 0.3376, 0.6297], ["Si", 0.3325, 0.6681, 0.6301], ["Si", 0.3332, 0.1692, 0.6314], ["Si", 0.5028, 0.5027, 0.6305], ["Si", 0.6642, 0.8355, 0.6319], ["Si", 0.4989, 0.0033, 0.6321], ["Si", 0.6656, 0.3366, 0.6315], ["Si", 0.8353, 0.6712, 0.6298], ["Si", 0.829, 0.1674, 0.63], ["C", 0.1663, 0.6664, 0.6156], ["C", 0.3339, 0.0022, 0.6165], ["C", 0.1672, 0.1708, 0.616], ["C", 0.3348, 0.5022, 0.6165], ["C", 0.4989, 0.836, 0.6169], ["C", 0.4997, 0.3352, 0.6165], ["C", 0.6675, 0.6711, 0.6163], ["C", 0.832, 0.0008, 0.6169], ["C", 0.665, 0.1694, 0.6168], ["C", 0.8322, 0.5024, 0.6159], ["C", 0.0016, 0.837, 0.6161], ["C", 0.9969, 0.3335, 0.6158], ["Si", 0.1668, 0.6667, 0.5725], ["Si", 0.3339, 0.0004, 0.5731], ["Si", 0.167, 0.1674, 0.5727], ["Si", 0.3337, 0.5001, 0.5727], ["Si", 0.4996, 0.8338, 0.5731], ["Si", 0.4999, 0.3334, 0.573], ["Si", 0.6667, 0.6677, 0.5729], ["Si", 0.8328, 0.9996, 0.5729], ["Si", 0.6661, 0.1673, 0.573], ["Si", 0.8328, 0.5001, 0.5727], ["Si", 0.0003, 0.8341, 0.5726], ["Si", 0.999, 0.3329, 0.5725], ["C", 0.1667, 0.5, 0.5583], ["C", 0.3333, 0.8333, 0.5583], ["C", 0.1667, 1.0, 0.5583], ["C", 0.3333, 0.3333, 0.5583], ["C", 0.5, 0.6667, 0.5583], ["C", 0.5, 0.1667, 0.5583], ["C", 0.6667, 0.5, 0.5583], ["C", 0.8333, 0.8333, 0.5583], ["C", 0.6667, 1.0, 0.5583], ["C", 0.8333, 0.3333, 0.5583], ["C", 0.0, 0.6667, 0.5583], ["C", 0.0, 0.1667, 0.5583], ["Si", 0.1667, 0.5, 0.5147], ["Si", 0.3333, 0.8333, 0.5147], ["Si", 0.1667, 1.0, 0.5147], ["Si", 0.3333, 0.3333, 0.5147], ["Si", 0.5, 0.6667, 0.5147], ["Si", 0.5, 0.1667, 0.5147], ["Si", 0.6667, 0.5, 0.5147], ["Si", 0.8333, 0.8333, 0.5147], ["Si", 0.6667, 1.0, 0.5147], ["Si", 0.8333, 0.3333, 0.5147], ["Si", 0.0, 0.6667, 0.5147], ["Si", 0.0, 0.1667, 0.5147], ["C", 0.1667, 0.6667, 0.5002], ["C", 0.3333, 0.0, 0.5002], ["C", 0.1667, 0.1667, 0.5002], ["C", 0.3333, 0.5, 0.5002], ["C", 0.5, 0.8333, 0.5002], ["C", 0.5, 0.3333, 0.5002], ["C", 0.6667, 0.6667, 0.5002], ["C", 0.8333, 0.0, 0.5002], ["C", 0.6667, 0.1667, 0.5002], ["C", 0.8333, 0.5, 0.5002], ["C", 0.0, 0.8333, 0.5002], ["C", 0.0, 0.3333, 0.5002], ["Si", 0.1667, 0.6667, 0.4568], ["Si", 0.3333, 0.0, 0.4568], ["Si", 0.1667, 0.1667, 0.4568], ["Si", 0.3333, 0.5, 0.4568], ["Si", 0.5, 0.8333, 0.4568], ["Si", 0.5, 0.3333, 0.4568], ["Si", 0.6667, 0.6667, 0.4568], ["Si", 0.8333, 0.0, 0.4568], ["Si", 0.6667, 0.1667, 0.4568], ["Si", 0.8333, 0.5, 0.4568], ["Si", 0.0, 0.8333, 0.4568], ["Si", 0.0, 0.3333, 0.4568], ["C", 1.0, 0.5, 0.4424], ["C", 0.1667, 0.8333, 0.4424], ["C", 0.0, 0.0, 0.4424], ["C", 0.1667, 0.3333, 0.4424], ["C", 0.3333, 0.6667, 0.4424], ["C", 0.3333, 0.1667, 0.4424], ["C", 0.5, 0.5, 0.4424], ["C", 0.6667, 0.8333, 0.4424], ["C", 0.5, 1.0, 0.4424], ["C", 0.6667, 0.3333, 0.4424], ["C", 0.8333, 0.6667, 0.4424], ["C", 0.8333, 0.1667, 0.4424], ["Si", 1.0, 0.5, 0.3988], ["Si", 0.1667, 0.8333, 0.3988], ["Si", 0.0, 0.0, 0.3988], ["Si", 0.1667, 0.3333, 0.3988], ["Si", 0.3333, 0.6667, 0.3988], ["Si", 0.3333, 0.1667, 0.3988], ["Si", 0.5, 0.5, 0.3988], ["Si", 0.6667, 0.8333, 0.3988], ["Si", 0.5, 1.0, 0.3988], ["Si", 0.6667, 0.3333, 0.3988], ["Si", 0.8333, 0.6667, 0.3988], ["Si", 0.8333, 0.1667, 0.3988], ["C", 0.1667, 0.6667, 0.3843], ["C", 0.3333, 0.0, 0.3843], ["C", 0.1667, 0.1667, 0.3843], ["C", 0.3333, 0.5, 0.3843], ["C", 0.5, 0.8333, 0.3843], ["C", 0.5, 0.3333, 0.3843], ["C", 0.6667, 0.6667, 0.3843], ["C", 0.8333, 0.0, 0.3843], ["C", 0.6667, 0.1667, 0.3843], ["C", 0.8333, 0.5, 0.3843], ["C", 0.0, 0.8333, 0.3843], ["C", 0.0, 0.3333, 0.3843], ["H", 0.1667, 0.6667, 0.3597], ["H", 0.3333, 0.0, 0.3597], ["H", 0.1667, 0.1667, 0.3597], ["H", 0.3333, 0.5, 0.3597], ["H", 0.5, 0.8333, 0.3597], ["H", 0.5, 0.3333, 0.3597], ["H", 0.6667, 0.6667, 0.3597], ["H", 0.8333, 0.0, 0.3597], ["H", 0.6667, 0.1667, 0.3597], ["H", 0.8333, 0.5, 0.3597], ["H", 0.0, 0.8333, 0.3597], ["H", 0.0, 0.3333, 0.3597], ["Si", 0.0018, 0.5001, 0.0001], ["Si", 0.1623, 0.8364, 0.0011], ["Si", 0.9978, 0.9973, 0.0007], ["Si", 0.1675, 0.3305, 0.9998], ["Si", 0.3339, 0.66, 0.9995], ["Si", 0.3315, 0.1635, 0.001], ["Si", 0.502, 0.4972, 0.9991], ["Si", 0.6667, 0.8296, 0.9992], ["Si", 0.4939, 0.9898, 0.9995], ["Si", 0.6633, 0.3258, 0.999], ["Si", 0.8329, 0.6624, 0.0014], ["Si", 0.8424, 0.1711, 0.0], ["C", 0.1678, 0.6685, 0.0136], ["C", 0.3332, 0.9986, 0.0148], ["C", 0.1659, 0.1641, 0.0147], ["C", 0.3351, 0.4955, 0.014], ["C", 0.4996, 0.8283, 0.0141], ["C", 0.5, 0.3304, 0.0139], ["C", 0.6658, 0.6636, 0.0146], ["C", 0.8324, 0.9994, 0.0138], ["C", 0.6664, 0.1608, 0.0127], ["C", 0.8313, 0.4935, 0.0138], ["C", 0.9965, 0.8308, 0.0156], ["C", 0.004, 0.3354, 0.0151], ["Si", 0.1669, 0.6672, 0.0575], ["Si", 0.3334, 0.9997, 0.0581], ["Si", 0.1665, 0.1665, 0.058], ["Si", 0.3339, 0.4991, 0.0576], ["Si", 0.5, 0.8323, 0.0576], ["Si", 0.5001, 0.3331, 0.0577], ["Si", 0.6659, 0.666, 0.0578], ["Si", 0.8328, 0.9998, 0.0576], ["Si", 0.6666, 0.1653, 0.0573], ["Si", 0.8327, 0.4982, 0.0577], ["Si", 0.9993, 0.833, 0.0584], ["Si", 0.0008, 0.3338, 0.0581], ["C", 0.1667, 0.5, 0.0723], ["C", 0.3333, 0.8333, 0.0723], ["C", 0.1667, 1.0, 0.0723], ["C", 0.3333, 0.3333, 0.0723], ["C", 0.5, 0.6667, 0.0723], ["C", 0.5, 0.1667, 0.0723], ["C", 0.6667, 0.5, 0.0723], ["C", 0.8333, 0.8333, 0.0723], ["C", 0.6667, 1.0, 0.0723], ["C", 0.8333, 0.3333, 0.0723], ["C", 0.0, 0.6667, 0.0723], ["C", 0.0, 0.1667, 0.0723], ["Si", 0.1667, 0.5, 0.1159], ["Si", 0.3333, 0.8333, 0.1159], ["Si", 0.1667, 1.0, 0.1159], ["Si", 0.3333, 0.3333, 0.1159], ["Si", 0.5, 0.6667, 0.1159], ["Si", 0.5, 0.1667, 0.1159], ["Si", 0.6667, 0.5, 0.1159], ["Si", 0.8333, 0.8333, 0.1159], ["Si", 0.6667, 1.0, 0.1159], ["Si", 0.8333, 0.3333, 0.1159], ["Si", 0.0, 0.6667, 0.1159], ["Si", 0.0, 0.1667, 0.1159], ["C", 0.1667, 0.6667, 0.1304], ["C", 0.3333, 0.0, 0.1304], ["C", 0.1667, 0.1667, 0.1304], ["C", 0.3333, 0.5, 0.1304], ["C", 0.5, 0.8333, 0.1304], ["C", 0.5, 0.3333, 0.1304], ["C", 0.6667, 0.6667, 0.1304], ["C", 0.8333, 0.0, 0.1304], ["C", 0.6667, 0.1667, 0.1304], ["C", 0.8333, 0.5, 0.1304], ["C", 0.0, 0.8333, 0.1304], ["C", 0.0, 0.3333, 0.1304], ["Si", 0.1667, 0.6667, 0.1738], ["Si", 0.3333, 0.0, 0.1738], ["Si", 0.1667, 0.1667, 0.1738], ["Si", 0.3333, 0.5, 0.1738], ["Si", 0.5, 0.8333, 0.1738], ["Si", 0.5, 0.3333, 0.1738], ["Si", 0.6667, 0.6667, 0.1738], ["Si", 0.8333, 0.0, 0.1738], ["Si", 0.6667, 0.1667, 0.1738], ["Si", 0.8333, 0.5, 0.1738], ["Si", 0.0, 0.8333, 0.1738], ["Si", 0.0, 0.3333, 0.1738], ["C", 1.0, 0.5, 0.1882], ["C", 0.1667, 0.8333, 0.1882], ["C", 0.0, 0.0, 0.1882], ["C", 0.1667, 0.3333, 0.1882], ["C", 0.3333, 0.6667, 0.1882], ["C", 0.3333, 0.1667, 0.1882], ["C", 0.5, 0.5, 0.1882], ["C", 0.6667, 0.8333, 0.1882], ["C", 0.5, 1.0, 0.1882], ["C", 0.6667, 0.3333, 0.1882], ["C", 0.8333, 0.6667, 0.1882], ["C", 0.8333, 0.1667, 0.1882], ["Si", 1.0, 0.5, 0.2317], ["Si", 0.1667, 0.8333, 0.2317], ["Si", 0.0, 0.0, 0.2317], ["Si", 0.1667, 0.3333, 0.2317], ["Si", 0.3333, 0.6667, 0.2317], ["Si", 0.3333, 0.1667, 0.2317], ["Si", 0.5, 0.5, 0.2317], ["Si", 0.6667, 0.8333, 0.2317], ["Si", 0.5, 1.0, 0.2317], ["Si", 0.6667, 0.3333, 0.2317], ["Si", 0.8333, 0.6667, 0.2317], ["Si", 0.8333, 0.1667, 0.2317], ["C", 0.1667, 0.6667, 0.2463], ["C", 0.3333, 0.0, 0.2463], ["C", 0.1667, 0.1667, 0.2463], ["C", 0.3333, 0.5, 0.2463], ["C", 0.5, 0.8333, 0.2463], ["C", 0.5, 0.3333, 0.2463], ["C", 0.6667, 0.6667, 0.2463], ["C", 0.8333, 0.0, 0.2463], ["C", 0.6667, 0.1667, 0.2463], ["C", 0.8333, 0.5, 0.2463], ["C", 0.0, 0.8333, 0.2463], ["C", 0.0, 0.3333, 0.2463], ["H", 0.1667, 0.6667, 0.2709], ["H", 0.3333, 0.0, 0.2709], ["H", 0.1667, 0.1667, 0.2709], ["H", 0.3333, 0.5, 0.2709], ["H", 0.5, 0.8333, 0.2709], ["H", 0.5, 0.3333, 0.2709], ["H", 0.6667, 0.6667, 0.2709], ["H", 0.8333, 0.0, 0.2709], ["H", 0.6667, 0.1667, 0.2709], ["H", 0.8333, 0.5, 0.2709], ["H", 0.0, 0.8333, 0.2709], ["H", 0.0, 0.3333, 0.2709], ["O", 0.5209, 0.5175, 0.6684], ["Hf", 0.9983, 0.178, 0.6922], ["O", 0.4723, 0.8156, 0.7926], ["O", 0.8629, 0.3106, 0.9052], ["O", 0.6494, 0.4863, 0.9099], ["O", 0.3945, 0.7917, 0.8931], ["O", 0.4188, 0.6678, 0.8427], ["Hf", 0.149, 0.0191, 0.9336], ["O", 0.7129, 0.0345, 0.8924], ["Hf", 0.1736, 0.9352, 0.8131], ["O", 0.1298, 0.1581, 0.7249], ["O", 0.9997, 0.5013, 0.6671], ["O", 0.5757, 0.0407, 0.8457], ["O", 0.867, 0.1981, 0.962], ["Dy", 0.6717, 0.1192, 0.935], ["Hf", 0.1526, 0.5578, 0.6975], ["O", 0.5887, 0.5333, 0.8131], ["Hf", 0.7016, 0.6772, 0.9356], ["O", 0.8396, 0.5159, 0.7287], ["O", 0.3716, 0.3513, 0.7682], ["Hf", 0.8827, 0.8473, 0.8717], ["O", 0.298, 0.2133, 0.9073], ["O", 0.0108, 0.5021, 0.962], ["Dy", 0.1795, 0.9884, 0.696], ["Hf", 0.6054, 0.7334, 0.8033], ["O", 0.8367, 0.0427, 0.7225], ["Hf", 0.0425, 0.3741, 0.934], ["Hf", 0.4931, 0.3113, 0.9311], ["O", 0.2348, 0.928, 0.9039], ["O", 0.1816, 0.4835, 0.783], ["O", 0.9766, 0.2049, 0.8546], ["Dy", 0.8739, 0.5388, 0.8956], ["O", 0.9009, 0.7531, 0.9099], ["O", 0.1399, 0.692, 0.7265], ["O", 0.1102, 0.5825, 0.9063], ["O", 0.0599, 0.9838, 0.8446], ["O", 0.8937, 0.5378, 0.7864], ["Hf", 0.5794, 0.8503, 0.87], ["O", 0.605, 0.2981, 0.8038], ["O", 0.1666, 0.8267, 0.6673], ["O", 0.7461, 0.8484, 0.7736], ["O", 0.1604, 0.3284, 0.9622], ["O", 0.5111, 0.0103, 0.6698], ["Hf", 0.9376, 0.9826, 0.755], ["O", 0.3279, 0.1624, 0.9626], ["O", 0.1587, 0.8589, 0.9633], ["O", 0.5167, 0.8323, 0.7227], ["O", 0.6704, 0.8185, 0.9615], ["O", 0.6507, 0.8373, 0.6702], ["O", 0.7254, 0.8519, 0.8381], ["Hf", 0.2087, 0.3534, 0.7487], ["Hf", 0.2461, 0.5723, 0.8755], ["O", 0.6501, 0.1413, 0.7435], ["O", 0.1868, 0.3846, 0.8947], ["Dy", 0.8474, 0.3424, 0.7541], ["O", 0.1688, 0.7687, 0.7854], ["O", 0.8355, 0.6729, 0.6676], ["Hf", 0.5052, 0.6644, 0.6996], ["O", 0.3375, 0.145, 0.8485], ["Hf", 0.7078, 0.521, 0.6948], ["Hf", 0.0522, 0.3132, 0.814], ["O", 0.0025, 0.9992, 0.9635], ["O", 0.836, 0.2451, 0.8076], ["O", 0.0194, 0.0343, 0.8993], ["O", 0.6423, 0.301, 0.9607], ["O", 0.1511, 0.3439, 0.6677], ["O", 0.0074, 0.8746, 0.7845], ["O", 0.0387, 0.1861, 0.7783], ["Hf", 0.6408, 0.013, 0.7033], ["O", 0.8227, 0.1557, 0.6687], ["O", 0.4782, 0.9713, 0.9616], ["O", 0.3304, 0.6483, 0.9624], ["O", 0.6236, 0.6074, 0.7233], ["O", 0.6716, 0.7623, 0.8946], ["O", 0.0249, 0.3564, 0.7233], ["Hf", 0.9975, 0.7044, 0.7528], ["O", 0.1214, 0.5209, 0.839], ["O", 0.5321, 0.1681, 0.904], ["O", 0.5189, 0.4929, 0.9603], ["Dy", 0.5556, 0.0727, 0.791], ["O", 0.3456, 0.0865, 0.7903], ["O", 0.984, 0.8562, 0.7274], ["Hf", 0.2669, 0.6824, 0.8072], ["Hf", 0.3898, 0.0209, 0.8728], ["O", 0.3095, 0.5212, 0.7204], ["O", 0.87, 0.6688, 0.8513], ["Hf", 0.1677, 0.1884, 0.8704], ["O", 0.6666, 0.3491, 0.6691], ["O", 0.7779, 0.387, 0.8561], ["O", 0.0132, 0.0199, 0.6683], ["O", 0.8316, 0.6565, 0.9642], ["O", 0.2746, 0.8491, 0.8393], ["O", 0.3292, 0.6582, 0.6686], ["Dy", 0.2726, 0.777, 0.9364], ["Hf", 0.7889, 0.2043, 0.8617], ["O", 0.3244, 0.1634, 0.6684], ["Hf", 0.4144, 0.2994, 0.8073], ["Hf", 0.7619, 0.4975, 0.8206], ["O", 0.2424, 0.3138, 0.8299]]}, "definitions": "The barrier for holes is the channel's valence edge less the insulator's, and that for electrons is the insulator's conduction edge less the channel's. By our own rule, the glass's valence edge passes over one filled level for every 20 anions, which in oxides usually puts it 0.2 to 0.7 eV under the highest, and with nitrogen can put it further. Its conduction edge passes over up to as many empty levels that are spread over fewer than ten atoms.", "run_times": ["r²SCAN and HSE06 on the channel's crystal in our DFT code (8 atoms): 8 s on 16 vCPUs (Intel Xeon).", "melt, quench and vibrations of the glass with PET-MAD, 6 runs (87 atoms): 1,244 to 1,996 s each on 4 vCPUs (AMD EPYC).", "r²SCAN relaxation of the glass in our DFT code, 6 runs (87 atoms): 182 to 443 s each on 16 vCPUs (Intel Xeon).", "levels of the glass in our DFT code, once with HSE06 and twice with dielectric-dependent PBE0, 6 runs (87 atoms): 542 to 656 s each on 16 vCPUs (Intel Xeon).", "melt and quench of the insulator on the channel with PET-MAD, 10 runs (267 atoms): 1,197 to 1,462 s each on 16 vCPUs (AMD EPYC).", "r²SCAN relaxation of the stack in our DFT code, 10 runs (363 atoms): 322 to 644 s each on 16 vCPUs (Intel Xeon)."]}